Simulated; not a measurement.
{"material": "anatase TiO₂ with 1 Ga for Ti and 1 interstitial H in 8 formula units, in the lowest arrangement found, stress-free", "wanted": "its permittivity, soft modes and gap, as a capacitor's dielectric", "series": ["anatase TiO₂ with 1 M for Ti and 1 interstitial H in 8 formula units, in the lowest arrangement found, stress-free: M changes", "anatase TiO₂ with n times 1 Ga for Ti and 1 interstitial H, in the lowest arrangement found, stress-free: the share changes", "anatase TiO₂ with 1 Ga for Ti in 8 formula units, made neutral, in the lowest arrangement found, stress-free: what makes it neutral changes"], "method": "Plane-wave PAW DFT in VASP 6.6.1 (a patched build, r10), at 0 K and without spin, in a neutral periodic cell, Ti₇GaHO₁₆. It has a cutoff of 600 eV, mostly the GW potentials, a correction for Pulay stress, and 8 k-points, moved a quarter of a step off Γ. The learned potential PET-MAD relaxed all 6 distinct arrangements of the added and missing atoms. It then searched for distortions from 190 shaken starts, and PBEsol relaxed its lowest 2 minima and went on from the lowest. The arrangements had two searches, of which the second and longer favoured symmetric ones, and replaced the first only if PBEsol put it 3 meV per formula unit lower. Each functional relaxed the atoms and the lattice itself, and went on downhill wherever a vibration at Γ was unstable, alone or with a strain, whose stiffness was taken from the learned potential. So only distortions with this cell's period were tried. Force constants are by central differences: along all 72 directions in PBEsol, and along the soft and polar ones (17 in r²SCAN+rVV10 and 19 in the LDA) in the others, with PBEsol's between the rest. Optical permittivities and Born charges are by perturbation theory, which VASP doesn't have for meta-GGAs. So each permittivity that is labelled r²SCAN+rVV10 has that functional's structure and forces, but PBEsol's optical part and Born charges on that structure. For fields of 1 MV/cm, the atoms are relaxed at fixed strain under the field's forces on their zero-field Born charges, with the symmetry that the field leaves. Gaps are on a finer mesh through Γ. A hybrid's is for the r²SCAN+rVV10 structure, as PBEsol's gap there plus the hybrid's change from it on a coarse mesh. The dielectric-dependent hybrid is PBE0 with its share of exact exchange set to 1 over PBEsol's mean optical permittivity there. In r²SCAN+rVV10 the force on an atom of Ga has a numerical ripple as it crosses the real-space grid. That was measured by sliding the whole crystal rigidly, at one k-point, and taken off the force constants, though some of it remains in the structure and in the values in a field. ", "definitions": "Permittivities are relative and at fixed strain, for one domain with classical ions at 0 K, and have no part from moving walls, hopping defects or carriers. a, b and c are the conventional axes of the ideal anatase structure, as this cell deforms them. Where it shears them, values along a, b and c are along the three perpendicular directions that lie nearest to them. A mean is a third of the trace. A numerical range is for every force constant being 0.1 eV/Å² stiffer or softer, and a permittivity is given as over a value where a direction that carries a dipole is too flat to resolve. The permittivity between two fields is the change in electric displacement over the change in field, each applied to the relaxed cell. An axis's soft mode is the lowest transverse vibration that gives at least a tenth of the ions' permittivity along it, or else the one that gives most. Where several give about a tenth, a slight change in the forces can change which that is. A negative frequency is an imaginary one. A polar distortion is one that allows a polarisation which the ions on their ideal sites wouldn't, and may be only a dopant's off-centring. Shifts are from the nearest ideal sites, less the anions' mean shift. Their polarisation has no part from the electrons, and includes that of the atoms that move around a dopant or vacancy, which isn't ferroelectricity. Space groups hold within 0.012 Å, and coordinations are Hoppe's effective ones. A cell's framework is the bonds of the cations on Ti's sites, up to 1.3 times each one's mean length. The cell counts as its phase while it keeps most of the ideal framework's bonds, gains few others, and keeps roughly its shape, so it may be tilted, distorted, or rebuilt around a dopant.", "known_errors": ["Against measurements, where the first method is judged by marks that were set beforehand. In these checks alone, a cell with any polar distortion counts as having a 1/ε of 0, since none of the measured crystals is ferroelectric.", "1/ε of rutile, anatase, SnO₂ and GeO₂ at room temperature, in r²SCAN+rVV10, PBEsol and the LDA: 7 values are off by a mean 27%, 31% and 21%, or with signs −23%, −31% and −19% (mark 20%). That misses.", "1/ε of rutile, titanates and BaZrO₃ under 50 K, in r²SCAN+rVV10, PBEsol and the LDA: 6 values are off by a mean 32%, 49% and 31%, or with signs −27%, −49% and −2.7% (mark 20%). That misses.", "1/ε between undoped oxides or their axes, in r²SCAN+rVV10, PBEsol and the LDA: 20 changes are off by 23%, 24% and 26% of their mean size (mark 50%); the sign is right in 20, 20 and 20 of 20 (mark 80%). That passes. Scored again afterwards, with each polar cell's own permittivity: 20 changes are off by 24%, 26% and 26% of their mean size; the sign is right in 20, 19 and 20 of 20.", "1/ε with doping or alloying, in rutile, perovskites and MgO, where Al in rutile has only a sign, in r²SCAN+rVV10, PBEsol and the LDA: 7 changes are off by 132%, 122% and 136% of their mean size (mark 50%); the sign is right in 8, 5 and 7 of 10 (mark 80%). That misses. Scored again afterwards, with each polar cell's own permittivity: 7 changes are off by 62%, 72% and 63% of their mean size; the sign is right in 8, 6 and 7 of 10.", "SrTiO₃'s permittivity between ±1 MV/cm at room temperature, from a fit that is probably extrapolated, and which of two directions in rutile a field lowers more, in r²SCAN+rVV10, PBEsol and the LDA: 1 value is off by 39%, 54% and 17%, or with signs 39%, 54% and 17% (mark 30%); the sign is right in 1, 1 and 1 of 1 (mark 100%). That misses.", "Undoped oxides' soft modes at room temperature, in r²SCAN+rVV10, PBEsol and the LDA: 11 values are off by a mean 17%, 27% and 15%, or with signs −14%, −27% and −9% (mark 15%). That misses.", "Undoped oxides' lattice constants at room temperature, in r²SCAN+rVV10, PBEsol and the LDA: 12 values are off by a mean 0.2%, 0.3% and 1.2%, or with signs −0.2%, −0.3% and −1.2% (mark 0.5%). That passes.", "Undoped oxides' optical permittivity, which for the first method is PBEsol's on its structure, in r²SCAN+rVV10, PBEsol and the LDA: 7 values are off by a mean 15%, 16% and 15%, or with signs 15%, 16% and 15% (mark 10%). That misses.", "Undoped oxides' gaps, mostly optical ones, in HSE06, the dielectric-dependent hybrid, r²SCAN+rVV10, PBEsol and the LDA: 18 values are off by a mean 8%, 6%, 29%, 42% and 40%, or with signs −2.6%, 3.0%, −29%, −42% and −40% (mark 10%); 11 changes are off by 38%, 20%, 38%, 48% and 43% of their mean size (mark 50%); the sign is right in 10, 11, 10, 9 and 10 of 11 (mark 80%). That passes.", "A ferroelectric cell's permittivity is that of one frozen domain. So a dopant or strain that makes it more polar can lower it here, and yet raise it at room temperature, by bringing the Curie point nearer. No such permittivity has a check against measurements.", "A finer k-mesh moved a soft mode's force constant by up to 0.1 eV/Å² in rutile, anatase and SrTiO₃, which is about 3% of a permittivity of 100, and 30% of one of 1,000. Equivalent axes can differ by as much. Four cases were repeated whole on finer meshes, which moved their gaps by under 1%.", "In the first 63 repeats in Quantum ESPRESSO, with other potentials, PBEsol's 1/ε differed by a median 3%. Soft crystals differed more: KTaO₃'s permittivity was about 330 here and 2,500 there, and BaO's 109 and 75.", "A doped cell is one arrangement, and not an average over them. So the arrangement, and the cell's shape, can decide the sign of a change, and of a trend with the share.", "The learned potential slightly favours polar forms. Of the first 135 cells that were searched again from another seed, two ended lower, by 1 and 4 meV per formula unit. "], "static_permittivity_along_a_b_c": {"r²SCAN+rVV10": [49.4, 53.6, 23.8], "PBEsol": [52.7, 57.4, 24.9], "LDA": [42.9, 45.0, 22.8]}, "mean_static_permittivity": {"r²SCAN+rVV10": 42.3, "PBEsol": 45.0, "LDA": 36.9}, "principal_static_permittivities": {"r²SCAN+rVV10": [23.3, 49.2, 54.3], "PBEsol": [24.3, 52.4, 58.3], "LDA": [22.5, 42.5, 45.6]}, "optical_permittivity_along_a_b_c": {"PBEsol on the r²SCAN+rVV10 structure": [6.51, 6.29, 5.78], "PBEsol": [6.51, 6.26, 5.77], "LDA": [6.57, 6.3, 5.77]}, "along b (the most polarisable axis in PBEsol)": {"static_permittivity's_numerical_range": {"r²SCAN+rVV10": [52.5, 54.8], "PBEsol": [56.1, 58.9], "LDA": [44.2, 45.8]}, "permittivity_between_fields_of_±1_MV_per_cm": {"r²SCAN+rVV10": 52.8, "PBEsol": 56.7, "LDA": 44.7}, "polarisation_gained_in_each_field_uC_per_cm2": {"r²SCAN+rVV10": [4.66, 4.51], "PBEsol": [5.06, 4.81], "LDA": [3.91, 3.83]}, "energy_stored_in_each_field_J_per_cm3": {"r²SCAN+rVV10": [2.32, 2.22], "PBEsol": [2.53, 2.36], "LDA": [1.95, 1.9]}}, "soft_mode_along_a_b_c_per_cm": {"r²SCAN+rVV10": [151, 148, 314], "PBEsol": [141, 140, 305], "LDA": [257, 159, 318]}, "its_share_of_the_ions'_permittivity": {"r²SCAN+rVV10": [0.16, 0.16, 0.23], "PBEsol": [0.13, 0.12, 0.35], "LDA": [0.42, 0.14, 0.26]}, "the_cell's_lowest_and_highest_optical_vibration_per_cm": {"PBEsol": [71, 3292]}, "gap_eV": {"r²SCAN+rVV10": 2.5, "PBEsol": 2.12, "LDA": 2.11, "HSE06": 3.66, "dielectric-dependent hybrid": 3.57}, "dielectric-dependent_hybrid's_share_of_exact_exchange": 0.161, "space_group": {"r²SCAN+rVV10": "P1, whose arrangement is itself polar", "PBEsol": "P1, whose arrangement is itself polar", "LDA": "P1, whose arrangement is itself polar"}, "a_b_c_A": {"r²SCAN+rVV10": [3.767, 3.775, 9.583], "PBEsol": [3.759, 3.769, 9.632], "LDA": [3.725, 3.735, 9.551]}, "angles_deg": {"r²SCAN+rVV10": [90.0, 90.3, 90.0], "PBEsol": [90.0, 90.4, 89.9], "LDA": [90.0, 90.4, 89.9]}, "volume_per_formula_unit_A3": {"r²SCAN+rVV10": 34.06, "PBEsol": 34.11, "LDA": 33.22}, "mean_polar_shift_of_Ti_along_a_b_c_A": {"r²SCAN+rVV10": [-0.02, 0.012, 0.031], "PBEsol": [-0.02, 0.011, 0.03], "LDA": [-0.018, 0.011, 0.027]}, "polarisation_of_the_ions'_shifts_by_formal_charges_uC_per_cm2": {"r²SCAN+rVV10": 4.6, "PBEsol": 4.5, "LDA": 4.2}, "what_explains_them_in_r²SCAN+rVV10": {"by_element": {"Ti": {"mean_bond_A": 1.944, "shortest_bond_A": 1.849, "coordination": 5.9, "largest_shift_A": 0.12, "mean_PBEsol_born_charge_along_a_b_c_e": [6.44, 6.18, 5.35]}, "Ga": {"mean_bond_A": 1.966, "shortest_bond_A": 1.919, "coordination": 6.0, "largest_shift_A": 0.04, "mean_PBEsol_born_charge_along_a_b_c_e": [3.95, 3.53, 3.96]}, "O": {"largest_shift_A": 0.43, "mean_PBEsol_born_charge_along_a_b_c_e": [-3.12, -2.95, -2.62]}, "H": {"mean_bond_A": 0.979, "shortest_bond_A": 0.979, "coordination": 1.0, "largest_shift_A": 0.44, "mean_PBEsol_born_charge_along_a_b_c_e": [0.8, 0.43, 0.45]}}, "framework's_bonds": {"ideal": 48, "lost": 0, "new": 0}, "valence_edge": {"over_the_mean_potential_at_the_oxygen_cores_eV": 122.43, "elements'_shares": {"O": 0.98}}, "conduction_edge": {"over_the_mean_potential_at_the_oxygen_cores_eV": 124.93, "elements'_shares": {"Ti": 0.98}}}, "changes": {"from": "anatase TiO₂, stress-free", "1000 over the mean static permittivity": {"r²SCAN+rVV10": 2.7, "PBEsol": 2.9, "LDA": 4.7, "methods_agree_on_the_sign": "yes"}, "the permittivity between fields of ±1 MV/cm along the most polarisable axis": {"r²SCAN+rVV10": -4.5, "PBEsol": -5.9, "LDA": -8.4, "methods_agree_on_the_sign": "yes"}, "the gap, in eV": {"r²SCAN+rVV10": -0.05, "PBEsol": -0.02, "LDA": 0.0, "HSE06": -0.03, "dielectric-dependent hybrid": 0.07, "methods_agree_on_the_sign": "no"}}, "r²SCAN+rVV10_structure": {"cell_A": [[3.767, 3.776, -0.01], [3.766, -3.774, -0.012], [0.029, -0.003, -9.583]], "fractional_positions": {"Ti": "0.0127 0.4820 0.5027; 0.2412 0.2414 0.2480; 0.9985 0.9976 0.9948; 0.2517 0.7487 0.7472; 0.7427 0.2502 0.7484; 0.7394 0.7474 0.2411; 0.4938 0.4941 0.9979", "Ga": "0.4946 0.0039 0.5014", "O": "0.9906 0.4968 0.2961; 0.0071 0.4899 0.7085; 0.9930 0.9930 0.7893; 0.4959 0.9889 0.2925; 0.2448 0.2474 0.0405; 0.2144 0.2135 0.4557; 0.4937 0.0053 0.7084; 0.9958 0.9957 0.2028; 0.2747 0.7215 0.5427; 0.2461 0.7474 0.9576; 0.5043 0.5053 0.7959; 0.7235 0.2852 0.5421; 0.7446 0.7462 0.0427; 0.8035 0.8062 0.4653; 0.7451 0.2454 0.9573; 0.4942 0.4919 0.2091", "H": "0.9341 0.9352 0.4698"}}, "run_times": ["a search with the learned potential PET-MAD (25 atoms): 138 s on 16 vCPUs (AMD EPYC).", "a search with the learned potential PET-MAD (25 atoms): 189 s on 32 vCPUs (AMD EPYC).", "PBEsol relaxation in VASP, 3 runs (25 atoms): 151 to 363 s each on 16 vCPUs (AMD EPYC, Intel Xeon).", "PBEsol forces on displaced atoms in VASP, 6 runs (25 atoms): 818 to 1,451 s each on 16 vCPUs (AMD EPYC, Intel Xeon).", "r²SCAN+rVV10 relaxation in VASP (25 atoms): 1,307 s on 16 vCPUs (AMD EPYC).", "PBEsol permittivity and Born charges by perturbation theory in VASP, 2 runs (25 atoms): 553 to 657 s each on 16 vCPUs (AMD EPYC).", "r²SCAN+rVV10 forces on displaced atoms in VASP, 5 runs (25 atoms): 675 to 1,242 s each on 16 vCPUs (AMD EPYC, Intel Xeon).", "r²SCAN+rVV10 forces on a crystal that slides across the grid in VASP, 2 runs (25 atoms): 255 to 1,180 s each on 16 vCPUs (AMD EPYC).", "r²SCAN+rVV10 relaxation under constant forces in VASP, 2 runs (25 atoms): 574 to 642 s each on 16 vCPUs (Intel Xeon).", "r²SCAN+rVV10 levels on a fine mesh in VASP (25 atoms): 850 s on 16 vCPUs (Intel Xeon).", "PBEsol relaxation under constant forces in VASP, 2 runs (25 atoms): 179 to 283 s each on 16 vCPUs (AMD EPYC).", "PBEsol levels on a fine mesh in VASP, 2 runs (25 atoms): 178 to 335 s each on 16 vCPUs (AMD EPYC, Intel Xeon).", "LDA relaxation in VASP (25 atoms): 280 s on 16 vCPUs (AMD EPYC).", "LDA forces on displaced atoms in VASP, 4 runs (25 atoms): 98 to 715 s each on 16 vCPUs (AMD EPYC).", "LDA permittivity and Born charges by perturbation theory in VASP (25 atoms): 546 s on 16 vCPUs (AMD EPYC).", "LDA relaxation under constant forces in VASP, 2 runs (25 atoms): 99 to 117 s each on 16 vCPUs (Intel Xeon).", "LDA levels on a fine mesh in VASP (25 atoms): 790 s on 16 vCPUs (AMD EPYC).", "HSE06 single point in VASP (25 atoms): 758 s on 32 vCPUs (AMD EPYC).", "dielectric-dependent hybrid single point in VASP (25 atoms): 461 s on 32 vCPUs (Intel Xeon)."]}